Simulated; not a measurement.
{"formula": "Sr8Rh3RuO16", "space_group": "I-4", "property": "plasma frequency and Fermi velocity", "method": {"name": "r²SCAN", "program": "The DFT code and BoltzTraP2 26.3.1", "known_error": "In our tests on 28 metals, its plasma frequencies missed the measured ones by 13% in the median and were mostly too high, most of all in the magnets Fe and FeSn, at 1.7 and 2.6 times the measured."}, "notes": ["BoltzTraP2 interpolated the bands from 1638 irreducible k-points. The sums over the Fermi surface are at 300 K, without spin–orbit coupling. The plasma frequency is Drude's, unscreened. All electrons are taken to have one mean free path λ, which isn't calculated. Correlations that make electrons heavier are left out.", "These are the figures of the magnetic order that is given, and can change much with that order.", "The remaining notes are on the crystal's structure and ground state.", "Without a U, r²SCAN can turn an insulating oxide or halide with moments into a metal.", "The ground state leaves out spin–orbit coupling, which is strong on Rh and Ru, and can change or remove the moments, and with them the order and any gap.", "r²SCAN can give a metal moments that are too large, or that the real one lacks, and can choose the wrong order."], "caution": "Some of these results are doubtful; see the notes after them.", "values": {"plasma_frequency_eV": 1.52, "rms_fermi_velocity_1e5_m_per_s": 2.14, "resistivity_times_mean_free_path_1e-16_ohm_m2": 53.6, "lowest_plasma_frequency_eV": 0.08, "highest_plasma_frequency_eV": 1.86, "resistivity_times_mean_free_path_along_best_axis_1e-16_ohm_m2": 35.8, "resistivity_times_mean_free_path_along_worst_axis_1e-16_ohm_m2": null, "spin_polarisation_of_current_percent": -89}, "structure": {"cell": {"a": 5.458, "c": 25.783}, "sites": [["Sr", "4e", 0, 0, 0.1755], ["Sr", "4e", 0, 0, 0.3245], ["Sr", "4f", 0, 0.5, 0.074], ["Sr", "4f", 0, 0.5, 0.5734], ["Rh", "2a", 0, 0, 0], ["Rh", "2b", 0, 0, 0.5], ["Rh", "2c", 0, 0.5, 0.25], ["Ru", "2d", 0, 0.5, 0.75], ["O", "4e", 0, 0, 0.08], ["O", "4e", 0, 0, 0.42], ["O", "4f", 0, 0.5, 0.1693], ["O", "4f", 0, 0.5, 0.6714], ["O", "8g", 0.2037, 0.2124, 0.75], ["O", "8g", 0.2019, 0.2981, 0]], "relaxed_in": "r²SCAN", "starting_structure": "a calculated one from the Materials Project"}, "ground_state": {"method": "r²SCAN", "program": "dft", "energy_above_hull_meV_per_atom": 0, "magnetic_order": "ferromagnetic", "kind_of_order_is_decided_in_this_method": false}, "notes_on_the_results": {"notes": ["The plasma frequency is 1.86 eV in the ab plane and 0.08 along c, with a root mean square of 1.52.", "The resistivity times λ is 35.8 × 10⁻¹⁶ Ω m² in the ab plane and 10000 along c, with a harmonic mean of 53.6. A product of over 999 isn't given as a value, since it is only rough, and the k-mesh's noise can make it far too low.", "The mean plasma frequency is 0.35 eV for the majority spin and 1.48 eV for the minority spin, which add in squares. In these sums the two spins have 0.07 and 0.20 states per eV and atom, with root-mean-square velocities of 0.99 and 2.41 × 10⁵ m/s. With one relaxation time, the current's spin polarisation is 89%, in favour of the minority spin.", "A plasma frequency under 0.2 eV may be mostly the k-mesh's noise.", "The remaining notes are on the crystal's structure and ground state.", "The magnetic order is undecided, since the lowest states are too close to rank with confidence."]}, "run_times": {"this_property": ["r²SCAN single point with band energies, 14 runs (28 atoms, 392 k-points, spin-polarised): from 1.8 min (bands at 40 k-points) to 5.8 min (bands at 320 k-points) on 16 vCPUs (AMD EPYC), summing to 56 min.", "BoltzTraP2, band interpolation and Boltzmann transport, 5 runs (28 atoms, 15 bands): from 3 s (40 irreducible k-points) to 15 s (1,638 irreducible k-points) on 4 vCPUs (AMD EPYC), summing to 30 s.", "Together these used 15 vCPU-hours."]}}